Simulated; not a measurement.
{"formula": "Ga2Te5", "space_group": "I4/m", "property": "thermal expansion", "method": {"name": "the quasi-harmonic approximation to first order (Grüneisen's relation), by finite displacements in r²SCAN+rVV10", "program": "The DFT code for the forces and stresses, with our own scripts for the phonons and their sums", "known_error": "In our test of r²SCAN on 31 insulators without moments, mostly simple and all bonded in three dimensions, the mean coefficient near 300 K was typically 9% from the measured one, and nine in ten were within 20%, while the seven whose axes were compared, all uniaxial, were typically 1 × 10⁻⁶/K off along an axis and 4 at worst, which a crystal that expands more may exceed."}, "notes": ["The phonons are frozen waves at 3 special wavevectors, in supercells of up to 28 atoms, with the crystal pulled and pushed by up to 0.8%.", "The modes and the stiffness are kept as at 0 K, so above 300 K a real crystal's coefficient usually rises further than these do.", "The full quasi-harmonic approximation, which lets the crystal soften as it swells, tends to overshoot in insulators. Here the full approximation takes each frequency as a straight line in the strain. In our test on seven cubic crystals, a fifth to a third of its rise over the first-order value came from that simplification.", "The listed modes are at the volume of 0 K, and their Grüneisen parameters are for pressure from all sides. A single mode's is less sure than a group's, above all at a low frequency.", "Left out are defects, melting and other changes of phase, and any anharmonicity beyond the modes' shift with strain.", "A mean coefficient is over the directions, and at one temperature unless a range is named. The bulk moduli are Reuss's bound. Those at 0 and 300 K are the static lattice's at those temperatures' volumes, so they have only the softening that comes from swelling. The modes are grouped by frequency, and their Grüneisen parameters are weighted by heat capacity. Those, the thermal pressures and any compliances are at the volume of 0 K with zero-point motion, and the mean coefficient is the thermal pressure over three times the modulus there.", "Wavevectors q are in the reciprocal axes of the conventional cell.", "The values leave out spin–orbit coupling.", "The remaining notes are on the crystal's structure and ground state.", "Without spin–orbit coupling, a narrow gap in r²SCAN+rVV10 of a compound of Sb, Te, Hg or Tl can be too wide as well as too narrow."], "caution": "The crystal's structure or ground state is in some doubt; see the notes after the results.", "values": {"mean_linear_expansion_at_300_K_1e-6_per_K": 12.0, "expansion_by_axis_at_300_K_1e-6_per_K": {"a": 13.2, "b": 13.2, "c": 9.7}, "thermal_pressure_by_axis_at_300_K_MPa_per_K": {"a": 0.79, "b": 0.79, "c": 0.97}, "compliances_at_0_K_per_TPa": {"S11 + S12": 20.4, "S13": -3.13, "S33": 15.0}, "mean_linear_expansion_by_temperature_1e-6_per_K": {"100 K": 10.2, "200 K": 11.7, "300 K": 12.0, "400 K": 12.1, "500 K": 12.2, "700 K": 12.2, "1000 K": 12.3, "1300 K": 12.3}, "mean_linear_expansion_from_300_to_1000_K_1e-6_per_K": 12.2, "fully_quasi_harmonic_expansion_at_300_K_1e-6_per_K": 12.9, "mean_gruneisen_parameter_at_300_K": 0.65, "mean_frequency_by_third_of_the_modes_cm-1": {"lowest": 54, "middle": 104, "highest": 191}, "gruneisen_parameter_by_third_of_the_modes": {"lowest": 0.9, "middle": 0.6, "highest": 0.4}, "part_of_mean_expansion_by_third_of_the_modes_1e-6_per_K": {"lowest": 5.5, "middle": 3.9, "highest": 2.5}, "thermal_pressure_at_300_K_MPa_per_K": 0.83, "zero_point_swelling_percent_of_volume": 0.26, "volume_at_300_K_Å3_per_atom": 31.76, "density_at_300_K_g_per_cm3": 5.81, "static_bulk_modulus_GPa": 23, "bulk_modulus_at_0_K_GPa": 23, "bulk_modulus_at_300_K_GPa": 22, "heat_capacity_at_constant_pressure_at_300_K_J_per_K_mol_atoms": 24.3, "specific_heat_at_300_K_J_per_g_K": 0.219, "calculated_wavevectors": [{"at": "q = (1/4, 1/4, 0)", "percent_of_zone": 25.0, "modes_as_cm-1_and_gruneisen_parameter": [[25, 1.8], [26, 0.7], [36, 2.8], [63, 0.5], [64, 0.5], [66, 0.4], [66, 0.2], [90, 0.9], [91, 0.3], [101, 0.6], [103, 0.8], [117, 0.4], [118, 0.4], [123, 0.8], [140, 0.4], [176, 0.53], [176, 0.56], [194, 0.33], [201, 0.4], [211, 0.36], [234, 0.4]]}, {"at": "q = (1/4, 1/4, 1/2)", "percent_of_zone": 50.0, "modes_as_cm-1_and_gruneisen_parameter": [[39, 1.3], [40, 1.3], [52, 0.9], [54, 0.6], [66, 0.4], [69, 0.5], [73, 0.6], [74, 0.6], [91, 0.5], [100, 0.8], [104, 0.8], [105, 0.7], [109, 0.9], [133, 0.3], [134, 0.4], [176, 0.53], [177, 0.54], [204, 0.41], [205, 0.42], [218, 0.38], [221, 0.3]]}, {"at": "q = (3/4, 1/4, 0)", "percent_of_zone": 25.0, "modes_as_cm-1_and_gruneisen_parameter": [[41, 0.9], [46, 1.3], [49, 1.4], [53, 0.7], [59, 0.2], [62, 1.7], [65, 0.4], [86, 0.4], [92, 0.9], [99, 0.9], [107, 0.5], [109, 0.7], [118, 0.3], [121, 0.5], [142, 0.5], [175, 0.5], [176, 0.52], [194, 0.33], [208, 0.39], [212, 0.4], [234, 0.38]]}]}, "measured": ["Measured: density 5.85 g/cm³ (tetragonal).", "Measured: density 5.85 g/cm³ (tetragonal, single crystal, directly measured density)."], "structure": {"cell": {"a": 8.004, "c": 6.862}, "sites": [["Ga", "4d", 0, 0.5, 0.25], ["Te", "2a", 0, 0, 0], ["Te", "8h", 0.1855, 0.3303, 0]], "relaxed_in": "r²SCAN+rVV10", "starting_structure": "a calculated one from the Materials Project"}, "ground_state": {"method": "r²SCAN+rVV10", "program": "dft", "energy_above_hull_meV_per_atom": 0, "magnetic_order": "none"}, "notes_on_the_results": {"notes": ["As a check, a set that samples the zone more coarsely (2 special wavevectors, in supercells of up to 14 atoms) gives a mean coefficient of 11.9 × 10⁻⁶/K and a mean Grüneisen parameter of 0.65. Along an axis the two sets' coefficients differ by up to 0.2 × 10⁻⁶/K. Both sets were chosen by the learned potentials PET-OMAD and PET-MAD, which give 13.8 and 16.3 × 10⁻⁶/K for the mean coefficient, on structures that the potentials relaxed and DFT didn't.", "In the coarser set of wavevectors, the Grüneisen parameters of the groups of modes differ by up to 0.03, and their mean frequencies by up to 1%.", "No mode at these wavevectors has a negative Grüneisen parameter.", "In DFT the crystal has no imaginary mode at the wavevectors that were calculated for these numbers, near the volume that zero-point motion gives it. It is stable throughout the zone in the learned potentials PET-OMAD, PET-MAD and PET-OMat, on structures that the potentials relaxed and DFT didn't.", "A separate calculation of its harmonic spectrum, by frozen waves, found no imaginary mode at its own wavevectors.", "The remaining notes are on the crystal's structure and ground state.", "Only estimates put some other structures of this formula higher, so one may still be lower. They rest on stored DFT results in the DFT code's r²SCAN, shifted by a fit to the scale of the DFT code's r²SCAN+rVV10. Only the shift depends on structures that a learned potential relaxed."]}, "run_times": {"this_property": ["The learned potential PET-OMAD, relaxation, and quasi-harmonic phonons in supercells (7-atom unit cell): 2.1 min on 4 vCPUs (AMD EPYC).", "The learned potential PET-MAD, relaxation, and quasi-harmonic phonons in supercells (7-atom unit cell): 1.9 min on 4 vCPUs (AMD EPYC).", "The learned potential PET-OMat, relaxation, and quasi-harmonic phonons in supercells (7-atom unit cell): 64 s on 4 vCPUs (Intel Xeon).", "r²SCAN+rVV10 single point, 14 runs (7 atoms, 96 k-points): 11 to 17 s each on 4 vCPUs (AMD EPYC), summing to 2.9 min.", "r²SCAN+rVV10 single point, 176 runs: from 13 s (14 atoms, 60 k-points) to 64 s (28 atoms, 36 k-points) on 16 vCPUs (AMD EPYC), summing to 84 min.", "Together these used 23 vCPU-hours."]}}